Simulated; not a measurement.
{"step": "BH2OH* → BHOH* + H*", "face": "W(110)", "about": "Part of a network of reactions for the thermal atomic layer deposition of W on itself. The slab was cut from the crystal at rev-vdW-DF2's lattice (a = 3.172 Å), and is 6.7 Å thick, with its lowest 50% of atoms held. In rev-vdW-DF2's tests of this slab with Cl, CO and an adatom, a finer k-mesh than the energies' moved an energy of adsorption by up to 0.04 eV (2.1%), a wider cell (where the site was the same) by 0.010 eV (0.5%), and more held layers by 0.02 eV (0.8%), where the percentages are of those energies' mean size.", "method": "Plane-wave PAW DFT in our DFT code. rev-vdW-DF2 made the structures and vibrations, from starts that learned potentials proposed, and r²SCAN+rVV10, optB88-vdW and RPBE are single points on those structures. optB88-vdW is close kin to rev-vdW-DF2, so their agreement shows little, and RPBE has no dispersion, so it binds large fragments too weakly. A star marks what is adsorbed. Each fragment is alone in its cell on a clean face, where a film that grows is crowded and rough. Energies are electronic, with no zero-point energy unless they say so. The slab is W64, with its lowest 32 atoms held, in a cell of 1.14 nm² by 22.5 Å, with a dipole correction. Its k-mesh is 3×3 for structures and 3×3 for energies, which are extrapolated from a Gaussian smearing of 0.2 eV. Each energy had a search for lower electronic states. rev-vdW-DF2's also tested for a magnet, and the other methods have spin only where it found one. Wavenumbers are with the slab held still, so by the reduced mass the stretch of a bond to one of its atoms is too low, by up to about half where that atom is much the lighter. Reactants and products are each at their lowest found, and apart, from runs that aren't among those timed here. Free molecules and solids were relaxed in rev-vdW-DF2 too, in cells and meshes of their own, and each method has one cutoff for them and the slab. Atoms count as bonded within 1.22 times the sum of their covalent radii plus 0.1 Å, and hollows of different stacking aren't told apart.", "search": "The learned potential PET-MAD began 18 scans and 40 guesses with the bonds half made, and refined the lowest, which it also tried at 24 other places. Another learned potential climbed from 32 copies of the lowest tops. DFT tried 3 of the lowest paths, and a lower one may exist. Moves between sites and conformers are taken to be faster than the step. One calculator jumped between all these structures, which is the likely cause of any warning on its trajectory's energy.", "known_errors": ["Against 15 barriers of small molecules on Ru, Rh, Ir and NiAl, derived from measurements (three are those of functionals that match molecular beams, one of them RPBE), the mean absolute error was 0.41 eV (46% of the mean size) in rev-vdW-DF2, 0.50 (55%) in r²SCAN+rVV10, 0.35 (39%) in optB88-vdW and 0.16 (18%) in RPBE. On average rev-vdW-DF2 put the 7 from the gas 0.56 eV (77%) too low, the 5 splittings on the surface 0.29 eV (31%) too low and the 3 recombinations 0.28 eV (22%) too high. In rev-vdW-DF2, 29 differences between them of over 0.2 eV (0.87 on average) were 58% off, and 86% had the right sign. So rev-vdW-DF2 missed our pass mark (0.2 eV and 25%, with differences under 50% off and 85% right in sign). RPBE met it. Trends between faces are barely tested. No measured case had a halogen, a precursor or a large ligand, or was on Mo or a silicide.", "A random 162 steps were searched again on PET-MAD alone, about three times as hard and from another seed. In rev-vdW-DF2 its top was over 0.1 eV lower (about 14% of a typical barrier) in 24, and that much higher in 11. Only 10 of the lower ones were converged saddles that lead to the products, and those were at most 0.5 eV lower.", "As a test of the program alone, VASP made r²SCAN+rVV10 single points on the same structures for 1099 steps of smaller fragments without spin. Its barriers differed from our DFT code's by a mean 0.004 eV (0.6% of their mean size), and by at most 0.03."], "outcome": "The top is a saddle that was converged on DFT's forces, with a negative curvature along its mode. DFT relaxations from its two sides gave the structures before and after it. Those could stop at 0.05 eV/Å, so either may be a shelf and no true minimum.", "top_above_the_reactants_eV": {"rev-vdW-DF2": 0.34, "r²SCAN+rVV10": 0.33, "optB88-vdW": 0.35, "RPBE": 0.17, "range": "0.18 eV, 61% of their mean size (0.02 eV without RPBE)"}, "top_above_the_free_molecule_eV": {"rev-vdW-DF2": -2.01, "r²SCAN+rVV10": -2.37, "optB88-vdW": -1.83, "RPBE": -1.49, "range": "0.88 eV, 46% of their mean size (0.54 eV without RPBE)", "signs": "agree"}, "reaction_energy_eV": {"rev-vdW-DF2": -0.1, "r²SCAN+rVV10": -0.19, "optB88-vdW": -0.08, "RPBE": -0.28, "range": "0.20 eV, 123% of their mean size (0.11 eV without RPBE)", "signs": "agree"}, "rates": {"about": "By transition-state theory, at kT/h over the highest in free energy of the top and the two sides, with no tunnelling, diffusion or count of equivalent paths. Where two fragments meet, a constant is per site, and is to be multiplied by both coverages. The adsorbate's atoms vibrate harmonically on a rigid slab, with imaginary modes and those under 50 cm⁻¹ raised to that, which understates the entropy of what is loosely bound.", "°C": [200, 300, 400], "forward": {"rev-vdW-DF2_zero_point_change_to_the_top_eV": -0.11, "rev-vdW-DF2_prefactor_over_the_top_at_300_°C_per_s": "2.7e+13", "log10_rate_constant_per_s": {"rev-vdW-DF2": [10.9, 11.4, 11.8], "r²SCAN+rVV10": [10.9, 11.4, 11.8], "optB88-vdW": [10.7, 11.3, 11.7], "RPBE": [12.6, 12.8, 13.0], "range": [1.9, 1.5, 1.3], "range_without_RPBE": [0.2, 0.1, 0.1]}}, "backward": {"rev-vdW-DF2_zero_point_change_to_the_top_eV": -0.01, "rev-vdW-DF2_prefactor_over_the_top_at_300_°C_per_s": "3.3e+12", "log10_rate_constant_per_s": {"rev-vdW-DF2": [7.9, 8.7, 9.3], "r²SCAN+rVV10": [7.1, 8.0, 8.7], "optB88-vdW": [8.0, 8.8, 9.3], "RPBE": [7.7, 8.6, 9.2], "range": [0.9, 0.8, 0.6], "range_without_RPBE": [0.9, 0.8, 0.6]}}, "from_the_gas": {"about": "Of an ideal gas that is trapped at every collision, and then either leaves or takes this step, on 15 sites a nm².", "collisions_per_site_and_s_at_10_Pa": [15000.0, 13000.0, 12000.0], "log10_chance_per_collision": {"rev-vdW-DF2": [0.0, 0.0, 0.0], "r²SCAN+rVV10": [0.0, 0.0, 0.0], "optB88-vdW": [0.0, 0.0, 0.0], "RPBE": [0.0, 0.0, 0.0], "range": [0.0, 0.0, 0.0], "range_without_RPBE": [0.0, 0.0, 0.0]}}}, "in_rev-vdW-DF2": {"apart": {"BH2OH*": "B to 3 W; H to 1 W (×2); O to 1 W", "BHOH*": "B to 3 W; H to 1 W", "H*": "H to 3 W"}, "along_the_path": {"before": {"eV_against_the_top_on_the_structures_mesh": -0.23, "parting_B1–H3_Å": 1.3, "bonded": "B to 3 W; H to 1 W (×2); O to 1 W"}, "top": {"eV_against_the_top_on_the_structures_mesh": 0.0, "parting_B1–H3_Å": 1.54, "bonded": "B to 3 W; H to 1 W (×2)"}, "after": {"eV_against_the_top_on_the_structures_mesh": -0.41, "parting_B1–H3_Å": 2.85, "bonded": "B to 3 W; H to 1 W; H to 3 W"}}, "at_the_top": {"bonds_to_the_slab_Å": {"B1–W(s)": [2.34, 2.37, 2.5], "H2–W(s)": [1.86], "H3–W(s)": [1.85]}, "own_bonds_Å": {"B1–H2": 1.35, "B1–O4": 1.39, "O4–H5": 0.97}, "bader_charge_e": -0.7, "bader_charges_e": {"B1": 0.94, "H2": -0.49, "H3": -0.39, "O4": -1.33, "H5": 0.57}, "work_function_eV": {"clean": 5.02, "with_it": 4.95}, "d_band_centre_of_the_bonded_atoms_when_clean_eV": 0.0, "largest_move_of_a_slab_atom_Å": 0.06, "wavenumbers_cm-1": "258i 115 168 245 383 412 504 596 746 978 1166 1510 1548 1618 3671", "structure_Å": "B1 0.00 0.00 1.74; H2 -1.23 -0.56 1.83; H3 -0.40 1.49 1.60; O4 0.53 -0.21 3.00; H5 1.32 0.34 3.17; W(s) -1.22 -1.03 0.03; W(s) 0.60 1.56 0.05; W(s) 1.52 -1.01 0.04"}}, "notes": ["No barrier was sought between the gas and its adsorbed state."], "run_times": ["a search for a fragment's poses with the learned potential PET-MAD (69 atoms): 110 s on 16 vCPUs (AMD EPYC).", "a search for a step's saddles with the learned potential PET-MAD (69 atoms): 977 s on 16 vCPUs (AMD EPYC).", "rev-vdW-DF2 search for a saddle and its ends in our DFT code, with the learned potential PET-MAD choosing the steps (69 atoms): 4,376 s on 16 vCPUs (Intel Xeon).", "rev-vdW-DF2 relaxation of a slab in our DFT code (64 atoms): 78 s on 16 vCPUs (Intel Xeon).", "rev-vdW-DF2 single point on a slab in our DFT code, with a search for lower electronic states, 3 runs (64 to 69 atoms): 35 to 864 s each on 16 vCPUs (AMD EPYC, Intel Xeon).", "r²SCAN+rVV10 single point on a slab in our DFT code, with a search for lower electronic states, 2 runs (64 to 69 atoms): 142 to 196 s each on 16 vCPUs (AMD EPYC, Intel Xeon).", "optB88-vdW single point on a slab in our DFT code, with a search for lower electronic states, 2 runs (64 to 69 atoms): 68 to 75 s each on 16 vCPUs (AMD EPYC).", "RPBE single point on a slab in our DFT code, with a search for lower electronic states, 2 runs (64 to 69 atoms): 36 to 73 s each on 16 vCPUs (AMD EPYC).", "searches for saddles and their ends with a learned potential, and not DFT (69 atoms): 20 s on one shared H100.", "rev-vdW-DF2 force constants of an adsorbate by finite differences in our DFT code (69 atoms): 1,476 s on 16 vCPUs (Intel Xeon)."]}